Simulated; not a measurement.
{"formula": "IrMoO6", "space_group": "P2_1/c", "property": "phonon spectrum", "method": {"name": "harmonic phonons by finite displacements in r²SCAN", "program": "Our DFT code for the forces and phonopy 4.13 for the dynamical matrices, with our own scripts for the force constants, their interpolation and the sums", "known_error": "In our tests of r²SCAN, 11 of 136 crystals with a measured structure had an imaginary mode, and in 7 crystals whose lowest mode was at 20i to 73i cm⁻¹, VASP's lay within 9 cm⁻¹ of it. Those tests had phonopy's usual interpolation, and not this one, which hasn't been tested against measurement. It's least sure for the softest sound waves, which it can make too stiff or too soft, above all in layers, chains or molecules."}, "notes": ["The force constants are from frozen waves at 8 distinct wavevectors, on a superlattice that is at least 10 Å across.", "The electrons are smeared by 0.15 eV, which weakens any anomaly that comes from the Fermi surface.", "The zone's boundary is listed only where a wave doubles the cell.", "The k-points can move a metal's low modes far: in our tests a denser mesh raised one by half in one metal, and made a large imaginary one real in another.", "The spectrum is that of this magnetic state, and weak moments that the real metal lacks could hide an instability.", "A negative frequency is an imaginary one.", "Wavevectors q are in the reciprocal axes of the conventional cell.", "The values leave out spin–orbit coupling.", "The remaining notes are on the crystal's structure and ground state.", "Without a U, r²SCAN can turn an insulating oxide or halide with moments into a metal.", "The magnetic orders were compared without spin–orbit coupling, which is strong on Ir, and can change which is lowest.", "r²SCAN can give a metal moments that are too large, or that the real one lacks, and can choose the wrong order."], "caution": "Some of these results are doubtful; see the notes after them.", "values": {"has_imaginary_modes": true, "most_imaginary_frequency_cm-1": -57, "most_imaginary_at": "Γ", "highest_frequency_cm-1": 964, "optical_frequencies_at_gamma_cm-1": [-57, 40, 41, 83, 103, 160, 178, 188, 208, 217, 231, 233, 254, 284, 290, 317, 326, 327, 328, 331, 334, 347, 358, 371, 374, 375, 424, 424, 427, 429, 430, 432, 443, 581, 604, 616, 635, 639, 643, 662, 669, 708, 731, 909, 964], "frequencies_at_zone_boundary_cm-1": {"q = (1/2, 1/2, 1/2)": [-32, -32, 25, 25, 44, 44, 100, 100, 222, 222, 232, 232, 245, 245, 304, 304, 307, 307, 313, 313, 319, 319, 343, 343, 348, 348, 361, 361, 419, 419, 426, 426, 432, 432, 447, 447, 580, 580, 610, 610, 614, 614, 615, 615, 716, 716, 920, 920], "q = (1/2, 1/2, 0)": [46, 46, 51, 51, 167, 167, 177, 177, 202, 202, 221, 221, 258, 258, 268, 268, 303, 303, 309, 309, 335, 335, 338, 338, 350, 350, 380, 380, 401, 401, 407, 407, 453, 453, 455, 455, 592, 592, 597, 597, 634, 634, 681, 681, 751, 751, 912, 912], "q = (0, 0, 1/2)": [53, 53, 53, 53, 144, 144, 162, 162, 187, 187, 195, 195, 220, 220, 243, 243, 257, 257, 313, 313, 321, 321, 334, 334, 357, 357, 375, 375, 407, 407, 428, 428, 438, 438, 440, 440, 620, 620, 629, 629, 655, 655, 691, 691, 743, 743, 940, 940], "q = (0, 1/2, 0)": [59, 59, 144, 144, 165, 165, 177, 177, 194, 194, 204, 204, 215, 215, 249, 249, 262, 262, 312, 312, 325, 325, 340, 340, 363, 363, 370, 370, 385, 385, 418, 418, 444, 444, 455, 455, 610, 610, 627, 627, 677, 677, 703, 703, 735, 735, 926, 926], "q = (1/2, 0, 1/2)": [59, 59, 147, 147, 160, 160, 172, 172, 192, 192, 199, 199, 220, 220, 241, 241, 259, 259, 309, 309, 331, 331, 332, 332, 363, 363, 369, 369, 386, 386, 419, 419, 445, 445, 452, 452, 605, 605, 628, 628, 671, 671, 701, 701, 733, 733, 925, 925], "q = (1/2, 0, 0)": [137, 145, 147, 151, 153, 157, 164, 173, 180, 195, 204, 206, 220, 225, 234, 234, 270, 276, 285, 289, 306, 333, 334, 342, 358, 370, 379, 380, 389, 393, 410, 428, 429, 437, 460, 463, 624, 629, 666, 675, 685, 690, 695, 701, 729, 740, 923, 923], "q = (0, 1/2, 1/2)": [146, 146, 154, 154, 170, 170, 177, 177, 184, 184, 198, 198, 215, 215, 235, 235, 289, 289, 291, 291, 312, 312, 336, 336, 368, 368, 383, 383, 389, 389, 420, 420, 436, 436, 461, 461, 630, 630, 677, 677, 689, 689, 701, 701, 735, 735, 924, 924]}, "dispersion_cm-1": {"(ζ, 0, 0)": {"ζ = 0": [-57, 0, 0, 0, 40, 41, 83, 103, 160, 178, 188, 208, 217, 231, 233, 254, 284, 290, 317, 326, 327, 328, 331, 334, 347, 358, 371, 374, 375, 424, 424, 427, 429, 430, 432, 443, 581, 604, 616, 635, 639, 643, 662, 669, 708, 731, 909, 964], "ζ = 1/4*": [88, 89, 95, 96, 103, 110, 154, 160, 192, 198, 213, 215, 220, 227, 241, 253, 269, 269, 296, 311, 313, 332, 334, 350, 352, 361, 368, 373, 379, 406, 424, 429, 432, 435, 445, 453, 607, 629, 637, 637, 652, 669, 689, 697, 702, 745, 919, 944], "ζ = 1/2": [137, 145, 147, 151, 153, 157, 164, 173, 180, 195, 204, 206, 220, 225, 234, 234, 270, 276, 285, 289, 306, 333, 334, 342, 358, 370, 379, 380, 389, 393, 410, 428, 429, 437, 460, 463, 624, 629, 666, 675, 685, 690, 695, 701, 729, 740, 923, 923]}, "(0, ζ, 0)": {"ζ = 0": [-57, 0, 0, 0, 40, 41, 83, 103, 160, 178, 188, 208, 217, 231, 233, 254, 284, 290, 317, 326, 327, 328, 331, 334, 347, 358, 371, 374, 375, 424, 424, 427, 429, 430, 432, 443, 581, 604, 616, 635, 639, 643, 662, 669, 708, 731, 909, 964], "ζ = 1/4*": [-21, 48, 81, 84, 97, 107, 136, 143, 194, 203, 203, 220, 225, 237, 237, 244, 281, 298, 301, 305, 323, 327, 330, 340, 354, 360, 367, 373, 387, 403, 410, 429, 435, 440, 445, 452, 590, 612, 635, 637, 639, 665, 683, 691, 705, 743, 913, 950], "ζ = 1/2": [59, 59, 144, 144, 165, 165, 177, 177, 194, 194, 204, 204, 215, 215, 249, 249, 262, 262, 312, 312, 325, 325, 340, 340, 363, 363, 370, 370, 385, 385, 418, 418, 444, 444, 455, 455, 610, 610, 627, 627, 677, 677, 703, 703, 735, 735, 926, 926]}, "(0, 0, ζ)": {"ζ = 0": [-57, 0, 0, 0, 40, 41, 83, 103, 160, 178, 188, 208, 217, 231, 233, 254, 284, 290, 317, 326, 327, 328, 331, 334, 347, 358, 371, 374, 375, 424, 424, 427, 429, 430, 432, 443, 581, 604, 616, 635, 639, 643, 662, 669, 708, 731, 909, 964], "ζ = 1/4*": [36, 36, 48, 48, 79, 97, 124, 135, 157, 190, 210, 214, 224, 226, 238, 243, 276, 283, 311, 315, 321, 323, 331, 332, 355, 356, 374, 376, 377, 427, 428, 430, 432, 435, 436, 438, 609, 610, 619, 631, 638, 665, 676, 682, 703, 745, 921, 957], "ζ = 1/2": [53, 53, 53, 53, 144, 144, 162, 162, 187, 187, 195, 195, 220, 220, 243, 243, 257, 257, 313, 313, 321, 321, 334, 334, 357, 357, 375, 375, 407, 407, 428, 428, 438, 438, 440, 440, 620, 620, 629, 629, 655, 655, 691, 691, 743, 743, 940, 940]}}, "density_of_states": {"bin_width_cm-1": 50, "percent_of_modes": [1, 5, 6, 8, 11, 7, 13, 10, 11, 2, 0, 1, 9, 7, 4, 0, 0, 0, 4, 0], "percent_imaginary": 0.2}, "mean_frequency_cm-1": null, "zero_point_energy_meV_per_atom": null, "vibrational_entropy_J_per_K_mol_atoms": null, "isochoric_heat_capacity_J_per_K_mol_atoms": null}, "structure": {"cell": {"a": 5.203, "b": 5.255, "c": 9.076, "beta": 124.97}, "sites": [["Ir", "2a", 0, 0, 0], ["Mo", "2d", 0.5, 0, 0.5], ["O", "4e", 0.1799, 0.2101, 0.472], ["O", "4e", 0.2625, 0.709, 0.4718], ["O", "4e", 0.3053, 0.0081, 0.2494]], "relaxed_in": "r²SCAN", "starting_structure": "a calculated one from the Alexandria database"}, "ground_state": {"method": "r²SCAN", "program": "our DFT code", "energy_above_hull_meV_per_atom": 123, "magnetic_order": "antiferromagnetic"}, "notes_on_the_results": {"notes": ["For the interpolation, each force constant is shared among its pair's periodic images, with weights that fall as the seventh power of their distance, and the shares are then adjusted to meet Born and Huang's conditions of rotational invariance and zero stress. That leaves the modes at the superlattice's own wavevectors as they were calculated.", "The imaginary modes weren't calculated again with more k-points, although too few can make one where the bands are steep.", "There are imaginary modes at 2 of the 8 wavevectors that were calculated. The lowest calculated mode is 57i cm⁻¹ at Γ. It has 51% of its kinetic energy on Ir and 48% on Mo. Mo moves furthest. So in r²SCAN the crystal would distort at 0 K, but that functional can invent such a mode in a magnetic metal. In our test it gave a stable ferromagnet (hcp Co) a mode of about 250i cm⁻¹ in two codes, where PBEsol has a real one at 266 cm⁻¹.", "The sums over the modes don't count as values, since they need every mode to be real. With every imaginary mode, which is 0.2% of all, taken as a real one of the same size, the sums over the zone give a mean frequency of 386 cm⁻¹, a zero-point energy of 71.9 meV per atom, and at 298 K an entropy of 18.0 and a heat capacity of 18.4 J/(K·mol of atoms). The lowest gap in the spectrum runs from 463 to 580 cm⁻¹.", "It's calculated as a metal, without LO–TO splitting, so if the real crystal has a gap, the top of each band of modes may be too low.", "The forces are those of its calculated antiferromagnetic order at 0 K.", "The dispersion's lines are in the reciprocal axes of the conventional cell, and run from Γ up to the wave that doubles the primitive cell. A point with * is interpolated, which is least sure for the lowest branches, and can make a real mode imaginary, or an imaginary one real.", "The remaining notes are on the crystal's structure and ground state.", "Spin–orbit coupling takes the ground state's density of states at the Fermi level from 0.15 to 0.21 per eV per atom."]}, "run_times": {"this_property": ["Our DFT code, r²SCAN single point, 118 runs (spin-polarised): from 17 s (16 atoms, 192 k-points) to 1.8 min (32 atoms, 96 k-points) on 16 vCPUs (AMD EPYC), summing to 2.0 h.", "phonopy, phonon spectrum and thermal properties from given force constants (16 atoms): 2 s on 4 vCPUs (AMD EPYC).", "phonopy, phonon spectrum and thermal properties from given force constants (16 atoms): 3 s on 1 vCPU (Intel Xeon).", "phonopy, phonon density of states from given force constants (16 atoms): 1 s on 1 vCPU (Intel Xeon).", "phonopy, phonon dispersion from given force constants (16 atoms): 1 s on 1 vCPU (Intel Xeon).", "Together these used 32 vCPU-hours."]}}